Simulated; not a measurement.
{"formula": "MnF4", "space_group": "C2/c", "property": "Bader charges", "method": {"name": "r²SCAN+U+rVV10 (U = 1.7 eV on Mn), with Bader's analysis of the density", "program": "our DFT code", "known_error": "In our tests on over 100 crystals, our DFT code's and VASP's mean charges of an element differed by 0.01 e in the median, and by about 0.3 e at most, in perchlorates, where our DFT code's match a calculation with all the electrons."}, "notes": ["Sites are numbered by element in the order of the structure's list, and are given only where an element's atoms differ by 0.05 e or more.", "A Bader charge is not an oxidation state: in a salt it's usually smaller, and in an alloy it also counts how the atoms share the space.", "Our own script averages the atoms' charges, and gives any maximum of the density on a bond between two like atoms of a non-metal or metalloid to those atoms.", "The remaining notes are on the crystal's structure and ground state.", "In our tests on five chlorides and bromides, the gap in r²SCAN with a U was up to 1.5 eV too narrow. We have tested no fluoride, whose gap may be several eV too narrow.", "r²SCAN+U+rVV10 can choose the wrong magnetic order, or give one to a crystal that really has none."], "structure": {"cell": {"a": 14.159, "b": 9.477, "c": 6.969, "beta": 102.03}, "sites": [["Mn", "8f", 0.0019, 0.2564, 0.4975], ["Mn", "8f", 0.1889, 0.0019, 0.617], ["F", "4e", 0, 0.1775, 0.25], ["F", "4e", 0, 0.6804, 0.25], ["F", "8f", 0.0627, 0.3991, 0.1043], ["F", "8f", 0.0653, 0.0882, 0.6081], ["F", "8f", 0.1118, 0.3318, 0.5035], ["F", "8f", 0.1155, 0.1573, 0.0051], ["F", "8f", 0.1818, 0.0704, 0.3631], ["F", "8f", 0.2072, 0.4119, 0.8832], ["F", "8f", 0.2444, 0.1522, 0.7167]], "relaxed_in": "r²SCAN+U+rVV10 (U = 1.7 eV on Mn)", "starting_structure": "a guess, made by putting other elements into another crystal's structure, and relaxing or resizing it with learned potentials"}, "values": {"mean_charges_e": {"Mn": 2.26, "F": -0.57}, "charges_of_unlike_sites_e": {"F1": -0.62, "F2": -0.61, "F3": -0.49, "F4": -0.67, "F5": -0.5, "F6": -0.66, "F7": -0.61, "F8": -0.49, "F9": -0.5}, "mean_basin_volumes_Å3": {"Mn": 6.3, "F": 12.7}}, "ground_state": {"method": "r²SCAN+U+rVV10", "program": "our DFT code", "energy_above_hull_meV_per_atom": 12, "magnetic_order": "antiferromagnetic"}, "notes_on_the_results": {"notes": ["The remaining notes are on the crystal's structure and ground state.", "The crystal lies 12 meV per atom above another structure of this formula, one from the Materials Project in space group I4_1/a."]}, "run_times": {"this_property": ["Our DFT code, r²SCAN+U+rVV10 single point with Bader charges (40 atoms, 96 k-points, spin-polarised): 2.0 min on 16 vCPUs (AMD EPYC)."]}}